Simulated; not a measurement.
{"molecule": "SbCl3(py)", "what": "The cross section and rate for the ionisation of trichloro(pyridine)antimony by electrons, with its polarisability, in the gas", "formula": "C5H5Cl3NSb", "ligands": {"py": "pyridine"}, "about": "Each species is calculated as one molecule in vacuum, in its lowest form found. Molecules are chosen to fill series, and some have never been made.", "series": ["The ions of MCl3(py), in the gas", "The ions of SbCl3L (L neutral), in the gas"], "method": {"structure": "The lowest form found of the neutral, a singlet, from starts that the learned potential OrbMol-v2 proposed. It was relaxed in ωB97X-D3(BJ), in PySCF.", "cross_section": "The binary-encounter-Bethe (BEB) model of Kim and Rudd (Phys. Rev. A 50, 3954), a formula with no fitted constant, on the binding and kinetic energies of Hartree–Fock orbitals from PySCF 2.15.1. Those are in def2-TZVP. The level with the largest share (88%) of the orbital that ωB97X-D3(BJ)'s ion lacks is moved to ωB97M-V's vertical ionisation energy, as is any that lies above that, and the others keep Hartree–Fock's energies, which are often too deep. The rates depend strongly on those levels, so they're rougher than the peak. It's the total over all the ions that a collision gives, but leaves out excitation followed by autoionisation. Orbitals of like energies are listed together. Atoms beyond Ne have that basis uncontracted, and SBKJC core potentials, after Huo and Kim (Chem. Phys. Lett. 319, 576). Ionisation from those cores is left out.", "on_G₀W₀'s_levels": "The same sum, on ωB97X-D3(BJ)'s orbitals in that basis, with their binding energies from PySCF's G₀W₀ (density-fitted, by analytic continuation), and with no level moved. Each estimates a band of the photoelectron spectrum, without spin–orbit coupling, though beyond about 20 eV a real band often breaks up into satellites. Levels that DFT puts deeper than 40 eV only keep DFT's energies, and are marked so. A level's make-up is Löwdin's, in the free atoms' orbitals.", "dipole_and_polarisability": "ωB97M-V without its VV10 term, in PySCF, with all electrons in x2c-TZVPPall and diffuse functions. The polarisability is the electronic part alone, from the dipole in small static fields."}, "checks_against_measurements": ["On 13 measured peak cross sections of main-group molecules (etchants, CO2 and halides of Si, Ga, Ge and Sn), BEB on Hartree–Fock's levels is off by a mean of 1.54 Å² (20.6%), and it misses the limits that were set beforehand (20% in values, 50% in their differences, and 85% of those with the right sign). Its mean signed error is -9.8%, and its largest is 3.71 Å². Its differences between related molecules are 38% off, and 10 of the 11 that are clearly not zero have the right sign. On those 13, BEB on G₀W₀'s levels is off by 22.7%, and misses the limits too. On 7 more (alcohols, oxides of nitrogen and C2H2), which are too few to judge, the two are off by 12.5% and 20.6%, or 16.1% and 19.5% with a rough value for SiMe4.", "The rates, and the cross sections away from the peak, aren't checked.", "On 240 measured photoelectron bands up to 20 eV, of 50 small closed-shell molecules with no metal (matched in order), G₀W₀ is off by a mean of 0.24 eV (1.6%) and at most 1.0 eV, which passes the limit of 3% that was set beforehand. On 58 measured first bands of closed shells, many with heavy atoms, G₀W₀ is off by a mean of 0.15 eV (1.3%) and at most 0.5 eV, which passes the limit of 3% that was set beforehand. Radicals' aren't checked.", "On 16 measured polarisabilities (of hydrides, halides, three metallocenes and OsO4), ωB97M-V is off by a mean of 0.31 Å³ (3.6%), which passes the limit of 6% that was set beforehand, as do its trends. It had no case like this one, so this counts as unchecked."], "vertical_ionisation_energy_eV": {"ωB97M-V": 9.39, "PBE0-D3(BJ)": 9.16, "r²SCAN-D4": 8.97, "B2GP-PLYP-D3(BJ)": 9.29, "CCSD(T)": 9.37}, "Hartree–Fock_orbitals_[binding_eV,kinetic_eV,electrons]": [[10.0, 22.7, 2, "moved to the ionisation energy"], [10.2, 28.7, 2], [11.3, 31.5, 2], [11.7, 24.4, 4], [12.1, 24.0, 2], [12.4, 37.8, 2], [12.7, 22.5, 4], [13.7, 20.6, 2], [14.2, 26.0, 2], [14.3, 20.2, 2], [15.0, 38.3, 2], [15.8, 28.5, 2], [16.7, 35.1, 2], [17.1, 32.8, 2], [18.5, 34.1, 2], [18.9, 42.3, 2], [19.4, 16.5, 2], [20.6, 25.7, 2], [24.2, 42.1, 4], [28.5, 14.6, 2], [29.0, 19.5, 2], [29.0, 38.8, 2], [29.9, 13.9, 2], [30.4, 43.1, 2], [35.4, 49.2, 2], [307.2, 435.9, 10], [424.7, 601.9, 2]], "BEB_cross_section_Å²": {"10 eV": 0.112, "12 eV": 0.872, "15 eV": 3.78, "20 eV": 9.36, "30 eV": 17.3, "50 eV": 23.7, "70 eV": 24.9, "100 eV": 24.1, "200 eV": 18.8, "500 eV": 10.9, "1000 eV": 6.54}, "its_peak": {"eV": 72, "Å²": 24.9}, "BEB_rate_coefficient_for_Maxwellian_electrons_m³_per_s": {"kT = 2 eV": {"value": 6e-16, "with_the_methods'_highest_and_lowest_ionisation_energies": [6e-16, 6.7e-16]}, "kT = 3 eV": {"value": 5e-15, "with_the_methods'_highest_and_lowest_ionisation_energies": [5e-15, 5.3e-15]}, "kT = 5 eV": {"value": 3.3e-14, "with_the_methods'_highest_and_lowest_ionisation_energies": [3.3e-14, 3.5e-14]}, "kT = 10 eV": {"value": 1.7e-13, "with_the_methods'_highest_and_lowest_ionisation_energies": [1.7e-13, 1.8e-13]}}, "on_G₀W₀'s_levels": {"G₀W₀_levels_[binding_eV,kinetic_eV,electrons,make-up]": [[9.6, 26.4, 2, "45% Cl 3p"], [10.4, 29.8, 2, "70% C 2p, 27% Cl 3p"], [10.7, 25.3, 4, "84% Cl 3p"], [11.0, 38.3, 2, "45% Cl 3p, 32% N 2p"], [11.1, 31.2, 2, "44% C 2p, 35% Cl 3p"], [11.2, 24.3, 2, "98% Cl 3p"], [11.7, 23.9, 4, "82% Cl 3p"], [12.7, 20.3, 2, "65% Cl 3p, 20% Sb 5p"], [13.1, 24.6, 2, "57% Cl 3p"], [13.4, 20.1, 2, "76% Cl 3p"], [13.8, 38.7, 2, "60% C 2p, 29% H 1s"], [14.5, 29.9, 2, "63% C 2p, 31% N 2p"], [15.0, 35.4, 2, "47% C 2p"], [15.7, 33.5, 2, "71% C 2p, 25% H 1s"], [16.9, 35.4, 2, "43% C 2p, 37% H 1s"], [16.9, 42.7, 2, "75% C 2p"], [17.7, 18.7, 2, "34% Sb 5s, 23% Cl 3p"], [18.5, 23.1, 2, "36% C 2p"], [21.3, 42.9, 4, "42% C 2p, 29% C 2s"], [23.8, 14.8, 2, "91% Cl 3s"], [24.4, 15.1, 2, "90% Cl 3s"], [25.0, 44.3, 2, "58% C 2s"], [25.3, 17.4, 2, "66% Cl 3s"], [25.9, 40.3, 2, "47% C 2s, 23% C 2p"], [29.9, 49.8, 2, "37% N 2s, 34% C 2s"], [281.1, 435.4, 10, "99% C 1s", "DFT's"], [393.5, 601.3, 2, "100% N 1s", "DFT's"]], "BEB_cross_section_Å²": {"10 eV": 0.0679, "12 eV": 1.26, "15 eV": 5.02, "20 eV": 11.5, "30 eV": 20.5, "50 eV": 27.3, "70 eV": 28.4, "100 eV": 27.1, "200 eV": 20.9, "500 eV": 12.0, "1000 eV": 7.21}, "its_peak": {"eV": 68, "Å²": 28.4}, "BEB_rate_coefficient_for_Maxwellian_electrons_m³_per_s": {"kT = 2 eV": 7.6e-16, "kT = 3 eV": 6.4e-15, "kT = 5 eV": 4.1e-14, "kT = 10 eV": 2.1e-13}, "agreement": "Its first level, at 9.58 eV, is 2% above ωB97M-V's vertical ionisation energy without its spin–orbit shift. Its peak is 14% above that on Hartree–Fock's levels, and its rate at kT = 3 eV is 27% above theirs."}, "in_ωB97M-V": {"dipole_moment_D": 7.79, "mean_polarisability_Å³": 22.7}, "atoms_in_ωB97X-D3(BJ)_Å": "Sb 0.000 0.000 0.000; Cl -0.826 -0.826 -2.021; Cl 2.076 -1.066 -0.055; Cl -1.009 -1.728 1.271; C 1.934 1.165 -2.744; C 2.593 2.035 -3.610; C 2.554 3.403 -3.340; C 1.860 3.850 -2.216; C 1.231 2.904 -1.410; N 1.270 1.598 -1.671; H 1.931 0.084 -2.907; H 3.125 1.642 -4.478; H 3.060 4.114 -3.999; H 1.803 4.912 -1.966; H 0.672 3.203 -0.516", "run_times": ["ωB97X-D3(BJ) relaxations of a neutral species, with its vibrations, and its single points in four functionals and with spin–orbit coupling, and its ions at that structure, its Hartree–Fock orbitals and its dipole in small fields, in PySCF (15 atoms): 799 s on 16 vCPUs (AMD EPYC).", "ωB97X-D3(BJ) single points of a neutral and its cation, with the neutral's Hartree–Fock orbitals and G0W0 levels, in PySCF (15 atoms): 265 s on 16 vCPUs (AMD EPYC)."]}